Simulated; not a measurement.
{"formula": "MnAuZn", "space_group": "P-62m", "property": "electric field gradients and quadrupole couplings", "method": {"name": "r²SCAN", "program": "dft", "known_error": "These runs use the DFT code's usual PAW data, as the ground state did."}, "notes": ["The gradients are for atoms at rest. Vzz is the tensor's principal value of largest size. A coupling is the size of eQVzz/h, for the isotope's tabulated quadrupole moment Q (Stone, IAEA, INDC(NDS)-0833, 2021). A site's number counts its element's sites in the structure's order.", "Spin–orbit coupling is left out, which can move the gradients at and beside Au. In our tests it moved some heavy elements' by next to nothing, and Bi's in Bi₂Se₃ by over half.", "The gradients are those of the magnetic state, whose order, uneven filling of the orbitals or slight distortion can give a site a gradient or an asymmetry that the structure's symmetry forbids. Where it makes a site's atoms differ, the largest is given. An NQR line leaves out the hyperfine field of that order, which would split it.", "The remaining notes are on the crystal's structure and ground state.", "r²SCAN can give a metal moments that are too large, or that the real one lacks, and can choose the wrong order.", "r²SCAN's large moments on Mn made several metals' volumes over 5% too large in our tests."], "caution": "Some of these results are doubtful; see the notes after them.", "values": {"sites": {"Mn": {"Vzz_1e21_V_per_m2": 0.91, "asymmetry": 0.54, "isotope": "55Mn", "quadrupole_coupling_size_MHz": 7.28, "highest_NQR_line_MHz": 2.08}, "Au1": {"Vzz_1e21_V_per_m2": 15.8, "asymmetry": 0.0, "Vzz_axis": "along c", "isotope": "197Au", "quadrupole_coupling_size_MHz": 208, "highest_NQR_line_MHz": 104}, "Au2": {"Vzz_1e21_V_per_m2": 22.0, "asymmetry": 0.0, "Vzz_axis": "along c", "isotope": "197Au", "quadrupole_coupling_size_MHz": 291, "highest_NQR_line_MHz": 145}, "Zn": {"Vzz_1e21_V_per_m2": 3.97, "asymmetry": 0.01, "isotope": "67Zn", "quadrupole_coupling_size_MHz": 11.7, "highest_NQR_line_MHz": 3.51}}}, "structure": {"cell": {"a": 7.394, "c": 3.024}, "sites": [["Mn", "3f", 0.3744, 0, 0], ["Au", "1a", 0, 0, 0], ["Au", "2d", "1/3", "2/3", 0.5], ["Zn", "3g", 0.7047, 0, 0.5]], "relaxed_in": "r²SCAN", "starting_structure": "a calculated one from the Alexandria database"}, "ground_state": {"method": "r²SCAN", "program": "dft", "energy_above_hull_meV_per_atom": 22, "magnetic_order": "ferromagnetic"}, "notes_on_the_results": {"notes": ["By Löwdin's projections in the DFT code, Au1's d orbitals hold 9.74 electrons, and dxy + dx²−y² − (dxz + dyz)/2 − dz² is −0.04, with z along the axis of Vzz; Au2's d orbitals hold 9.71 electrons, and dxy + dx²−y² − (dxz + dyz)/2 − dz² is −0.04, with z along the axis of Vzz. These counts move charge from anions to cations, so they compare only between sites with like neighbours, and to about 0.03 electron. A positive imbalance makes Vzz more positive, but uneven p orbitals, which aren't counted, often outweigh it.", "The gradient at Au1 and Au2 is less sure than the known error says. Those of linear gold(I) were 11 to 38% too small, and those of square-planar gold(III) up to 1.9 mm/s off, most of all where the measured one is near zero.", "At Mn and Zn, a coarser mesh of k-points may change the gradient by up to a quarter, or by 0.04 × 10²¹ V/m² where it is small."]}, "run_times": {"this_property": ["r²SCAN single point with electric field gradients, 3 runs (9 atoms, 3,267 k-points, spin-polarised): 44 to 75 s each on 16 vCPUs (Intel Xeon), summing to 2.9 min.", "r²SCAN search for the lowest filling of the orbitals with electric field gradients (9 atoms, 3,267 k-points, spin-polarised): 2.3 min on 16 vCPUs (Intel Xeon).", "r²SCAN single point with electric field gradients on a coarser k-mesh as a check (9 atoms, 1,701 k-points, spin-polarised): 98 s on 4 vCPUs (Intel Xeon).", "r²SCAN single point (9 atoms, 784 k-points, spin-polarised): 3.9 min on 4 vCPUs (Intel Xeon).", "Together these used 1.7 vCPU-hours."]}}